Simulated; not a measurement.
{"formula": "NdSe", "space_group": "Fm-3m", "property": "orbital make-up of the electronic states", "method": {"name": "r²SCAN+rVV10, with Löwdin's projections of the states", "program": "our DFT code", "known_error": "In our tests on 61 crystals, our DFT code and VASP agreed within 0.05 eV on a centre and 1 point on a share nine times in ten, but another choice of orbitals often changes a share by 10 to 60% of itself, and typically moves a centre by 0.1 eV, or by 0.3 for an early metal's d and 0.7 for a metal's p."}, "notes": ["Our DFT code projects the states on free atoms' orbitals, made orthogonal by Löwdin's method, and our own script averages over energy, so counts and shares are approximate.", "A shell's centre is the mean energy of the middle 80% of its filled states, over all its element's atoms, and its marks are the means around their 10% and 90% points. Its count includes its share of the bonds, so a formally empty shell has one too.", "Energies are from the Fermi level, and states are counted down to −17 eV. A shell may have gaps between its marks, so its centre is a mean and needn't be a level. Weight in a distant band can pull a mark far out, and the centre too.", "Densities of states are of both spins, and are converged to about 5%, except beside narrow peaks and in dips. Those at the Fermi level are averaged over about 0.1 eV, so beside a steep edge they take in its tail.", "The rest of the states lies in shells that aren't named, such as most elements' outer s, or in no orbital, as between the atoms. Most metals' empty p shells aren't projected on, so their neighbours' counts and shares take in part of that weight.", "The d shell of Nd is wide enough to take in part of the neighbours' states, so its weight in the filled states and at the Fermi level can be too high.", "These states are calculated without spin–orbit coupling, which would split Se 4p.", "The remaining notes are on the crystal's structure and ground state.", "Nd is calculated as trivalent, with its 4f electrons held in the core, so their moment and levels are left out. Its PAW file is pslibrary's, regenerated with an added f projector that was set by agreement with VASP."], "structure": {"cell": {"a": 5.945}, "sites": [["Nd", "4a", 0, 0, 0], ["Se", "4b", 0.5, 0.5, 0.5]], "relaxed_in": "r²SCAN+rVV10", "starting_structure": "a measured one from the Crystallography Open Database"}, "values": {"filled_shells": {"Nd 5d": {"electrons_per_atom": 2.3, "centre_eV": null, "lower_mark_eV": null, "upper_mark_eV": -0.3}, "Se 4p": {"electrons_per_atom": 4.5, "centre_eV": -4.84, "lower_mark_eV": -5.8, "upper_mark_eV": -4.0}}, "states_at_the_fermi_level_per_eV_per_atom": 0.48, "mean_states_per_eV_per_atom_in_ranges_from_the_fermi_level": {"−1.5 to 0 eV": 0.3, "−0.3 to 0 eV": 0.46, "0 to 0.3 eV": 0.5, "0 to 1.5 eV": 0.64}, "shares_at_the_fermi_level_percent": {"Nd 5d": 84, "Se 4p": 9, "the rest": 7}, "states_at_the_fermi_level_per_eV_per_atom_of_its_element": {"Nd 5d": 0.81, "Se 4p": 0.086}}, "ground_state": {"method": "r²SCAN+rVV10", "program": "our DFT code", "energy_above_hull_meV_per_atom": 0, "magnetic_order_without_4f_moments": "none"}, "notes_on_the_results": {"notes": ["Part of Nd 5d lies far down, among the s bands, which pull its lower mark down to −9.8 eV, and can pull its centre too, which comes out at −3.53 eV, so neither is given as a value.", "Within 1.5 eV of the Fermi level the density of states, per eV and atom and averaged over about 0.1 eV, is highest (0.87) at the upper end of that range. Within 1.5 eV of the Fermi level it is lowest (0.14) at the lower end of that range."]}, "run_times": {"this_property": ["Our DFT code, r²SCAN+rVV10 single point with density of states (2 atoms, 10×10×10 k-mesh, 19×19×19 k-mesh for the density of states): 6 s on 4 vCPUs (AMD EPYC)."]}}